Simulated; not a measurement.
{"formula": "La2AuGaSe5", "space_group": "Cmc2_1", "property": "band gap", "method": {"name": "HSE06, without phonons or spin–orbit coupling, but for the values that name the coupling", "program": "dft", "known_error": "In our tests on 150 semiconductors to which it gave 1 to 4 eV, HSE06 missed the measured gap by 0.3 eV on average, and was up to about 1 eV too narrow in ionic ones."}, "notes": ["The change that spin–orbit coupling makes to the gap is from HSE06 made self-consistent with it.", "In our tests on 16 gaps under 4 eV, HSE06 with the coupling was 0.2 eV narrower than measured on average, and it can be 1 eV narrower in an ionic crystal."], "structure": {"cell": {"a": 4.177, "b": 18.434, "c": 11.741}, "sites": [["La", "4a", 0, 0.1144, 0], ["La", "4a", 0, 0.1169, 0.3846], ["Au", "4a", 0, 0.2523, 0.5912], ["Ga", "4a", 0, 0.4105, 0.216], ["Se", "4a", 0, 0.0392, 0.6308], ["Se", "4a", 0, 0.3093, 0.3458], ["Se", "4a", 0, 0.3167, 0.0368], ["Se", "4a", 0, 0.3703, 0.692], ["Se", "4a", 0, 0.4928, 0.3981]], "relaxed_in": "r²SCAN+rVV10", "starting_structure": "a calculated one from the Alexandria database"}, "values": {"band_gap_eV": 1.1, "gap_type": "direct", "valence_top_at": "Γ", "conduction_bottom_at": "Γ", "least_direct_gap_eV": 1.1, "band_gap_with_spin_orbit_eV": 1.03, "least_direct_gap_with_spin_orbit_eV": 1.03}, "ground_state": {"method": "r²SCAN+rVV10", "program": "dft", "energy_above_hull_meV_per_atom": 92, "band_gap_eV": 0.68, "band_gap_with_spin_orbit_eV": 0.63, "magnetic_order": "none"}, "run_times": {"this_property": ["HSE06 single point with band energies (18 atoms, 60 k-points, bands at 3 k-points): 54 s on 32 vCPUs (AMD EPYC).", "HSE06 single point (18 atoms, 10 k-points): 23 s on 16 vCPUs (AMD EPYC).", "HSE06+SOC single point (18 atoms, 10 k-points): 83 s on 32 vCPUs (AMD EPYC).", "Together these used 79 vCPU-minutes."]}}